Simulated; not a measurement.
{"formula": "AgCoS2", "space_group": "R-3m", "property": "surface energy and band edges", "of": {"face": "(0 1 -1 5)", "termination": "half a plane of Ag, with S at 1.05 Å beneath it as cut"}, "method": {"name": "r²SCAN on a slab, with HSE06 for the band edges that are marked so", "program": "dft", "known_error": "In our tests on ten faces, ionisation energies were on average 0.4 eV off in HSE06 and 0.8 in r²SCAN, and up to 1.1 and 1.7 too low (MgO), and seven faces' affinities 0.3 and 0.4 eV off on average, and up to 0.9 and 1.2; the surface energy is untested."}, "notes": ["The slab has no spin, so any moment that Co would take up at the face is left out.", "The band edges are the crystal's own, and leave out the face's states in the gap.", "The cut leaves half of one plane on each side, and a face that ends in a whole plane can have very different values.", "The cut breaks 7.0 Co–S (2.25 Å) and 3.5 Ag–S (2.38 Å) bonds per nm², for the two new faces together.", "The slab is bare and stoichiometric. A learned potential (PET-OMat) chose its cut and starting positions, from which r²SCAN relaxed it, with its middle held. A reconstruction may have been missed.", "The remaining notes are on the crystal's structure and ground state.", "r²SCAN puts Cu's and Ag's filled d levels too high, so such a compound's gap is typically 0.6 to 1.1 eV too narrow, and can close."], "caution": "Some of these results are doubtful; see the notes after them.", "values": {"surface_energy_J_per_m2": 0.77, "ionisation_energy_eV": 5.35, "electron_affinity_eV": 4.72, "ionisation_energy_hse06_eV": 5.56, "electron_affinity_hse06_eV": 4.28, "gap_at_face_eV": 0.47, "filled_surface_states_above_valence_top_eV": 0.16, "tensile_surface_stress_averaged_over_directions_N_per_m": 0.8, "outer_atoms_move_out_from_slab_middle_A": {"Ag": -0.89}}, "structure": {"cell": {"a": 3.349, "c": 21.201}, "sites": [["Ag", "3a", 0, 0, 0], ["Co", "3b", 0, 0, 0.5], ["S", "6c", 0, 0, 0.1125]], "relaxed_in": "r²SCAN", "starting_structure": "a calculated one from the Open Quantum Materials Database", "slab": {"atoms": 72, "thickness_A": 21.5, "surface_cell": {"a": 3.35, "b": 17.12, "gamma": 90.0}}}, "ground_state": {"method": "r²SCAN", "program": "dft", "energy_above_hull_meV_per_atom": 0, "magnetic_order": "none"}, "notes_on_the_results": {"notes": ["Relaxing moves Ag atoms by up to 1.1 Å, so the values are of a face that has rearranged, and may no longer end as it was cut.", "The band edges in HSE06 rest on its gap for the crystal, of 1.28 eV. If this gap lies between the filled and the empty d levels of Co, HSE06 may overstate it, since in pyrite it sets such levels over 1 eV farther apart than GW does (Zhang and Jiang, 2021, Front. Chem. 9, 747972).", "Another cut of this face, which the learned potential puts about as low or lower, wasn't calculated to the end or failed a check."]}, "run_times": {"this_property": ["The learned potential PET-OMat, first guess at the structure, which DFT may not use (4 atoms): 12 s on 4 vCPUs (AMD EPYC).", "The learned potential PET-OMat, screening and relaxations of candidate slabs, 3 runs (at most 128 atoms): from 50 s (1 face) to 3.7 min (12 faces) on 16 vCPUs (AMD EPYC), summing to 5.8 min.", "r²SCAN relaxation in a fixed cell, 6 runs (cell with vacuum): from 20 s (24 atoms, 28 k-points, 4 steps) to 62 s (64 atoms, 12 k-points, 4 steps) on 16 vCPUs (AMD EPYC), summing to 4.0 min.", "r²SCAN single point, 9 runs (cell with vacuum): from 15 s (48 atoms, 6 k-points) to 2.2 min (36 atoms, 119 k-points) on 16 vCPUs (AMD EPYC), summing to 7.2 min.", "r²SCAN single point, 7 runs: from 12 s (4 atoms, 468 k-points) to 63 s (4 atoms, 3,332 k-points) on 4 vCPUs (AMD EPYC), summing to 3.3 min.", "r²SCAN single point with band energies, 3 runs (cell with vacuum): from 34 s (32 atoms, 36 k-points, bands at 28 k-points) to 1.8 min (64 atoms, 20 k-points, bands at 20 k-points) on 16 vCPUs (AMD EPYC), summing to 4.1 min.", "r²SCAN single point with band energies, 2 runs (4 atoms, bands at 1 k-point): 5 s (256 k-points) and 6 s (432 k-points) on 4 vCPUs (AMD EPYC).", "HSE06 single point with band energies (4 atoms, 256 k-points, bands at 5 k-points): 12 s on 16 vCPUs (AMD EPYC).", "HSE06 single point, 3 runs (cell with vacuum): from 41 s (24 atoms, 15 k-points) to 2.5 min (48 atoms, 6 k-points) on 16 vCPUs (AMD EPYC), summing to 5.2 min.", "Together these used 7.3 vCPU-hours.", "These runs were for 4 cuts of its faces together."]}}